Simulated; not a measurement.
{"formula": "Mg3Sb2", "space_group": "P-3m1", "property": "the gap, split-off energies, and Rashba and valley splittings of an insulator", "method": {"name": "a study of the band edges with spin–orbit coupling, starting from the crystal as relaxed in r²SCAN+rVV10", "program": "dft", "settings": {"functional": "r2SCAN"}, "run_in": "r²SCAN with spin–orbit coupling", "as_run": ["The DFT code calculated the crystal again in r²SCAN with spin–orbit coupling, self-consistently and with no atom moved."], "in_general": "The DFT code finds the band edges self-consistently with spin–orbit coupling, on the ground state's structure. A Rashba or other linear coefficient is half the slope at which the spins' branches part, from where time reversal joins them. In r²SCAN, split-off energies lie typically 5% under the measurements in Carrier and Wei (arXiv:cond-mat/0403409). One giant Rashba splitting matches Sakano's photoemission (arXiv:1205.3005). The gaps are too narrow. The DFT code gives the levels and spins. Our own scripts take their differences and slopes, and take the crystal field out of a split-off energy by Hopfield's model."}, "notes": ["The DFT code calculated the crystal again in r²SCAN with spin–orbit coupling, self-consistently and with no atom moved.", "The crystal has an inversion, which with time reversal keeps every level twofold, so no band's spins are split."], "caution": "Some of these results are doubtful; see the notes after them.", "structure": {"cell": {"a": 4.554, "c": 7.216}, "sites": [["Mg", "1a", 0, 0, 0], ["Mg", "2d", "1/3", "2/3", 0.3666], ["Sb", "2d", "1/3", "2/3", 0.7721]], "relaxed_in": "r²SCAN+rVV10", "starting_structure": "a measured one from the Crystallography Open Database"}, "values": {"band_gap_with_spin–orbit_coupling_in_r²SCAN_in_eV": 0.47, "split-off_energy_of_the_valence_edge_in_r²SCAN_in_eV": null, "spin_splitting_at_the_valence_edge_in_r²SCAN_in_meV": 0, "linear_coefficient_of_the_valence_edge's_spin_splitting_in_r²SCAN_in_eV_Å": 0, "share_of_Rashba's_pattern_in_the_valence_edge's_spins_in_r²SCAN_in_%": 0, "share_of_the_valence_edge's_spins_on_one_axis_in_r²SCAN_in_%": null, "overall_share_of_the_valence_edge's_spins_on_one_axis_in_r²SCAN_in_%": null, "split-off_energy_of_the_conduction_edge_in_r²SCAN_in_eV": null, "spin_splitting_at_the_conduction_edge_in_r²SCAN_in_meV": 0, "linear_coefficient_of_the_conduction_edge's_spin_splitting_in_r²SCAN_in_eV_Å": 0, "share_of_Rashba's_pattern_in_the_conduction_edge's_spins_in_r²SCAN_in_%": 0, "share_of_the_conduction_edge's_spins_on_one_axis_in_r²SCAN_in_%": null, "overall_share_of_the_conduction_edge's_spins_on_one_axis_in_r²SCAN_in_%": null, "valley_splitting_of_the_valence_edge_in_r²SCAN_in_meV": 0}, "notes_on_the_results": {"notes": ["Band gap with the coupling: 0.47 eV, indirect, from Γ to K, against 0.59 eV without it.", "Without the coupling, the valence edge at Γ has three levels within 423 meV. With it, the second pair of levels there lies 335 meV lower than the first, and the third 887 meV lower. The closest fit to one threefold level has a split-off energy of 648 meV. That doesn't count as a value, since levels so far apart may be unrelated, and fit by chance.", "Without the coupling, the conduction edge isn't a threefold level that lies clear of the other bands, so it gets no split-off energy."]}, "run_times": {"this_calculation": ["r²SCAN single point, 2 runs (5 atoms): 3 s (100 k-points) and 3 s (320 k-points) on 4 vCPUs (Intel Xeon).", "r²SCAN single point with band energies, 3 runs (5 atoms, 240 k-points): from 4 s (bands at 12 k-points) to 10 s (bands at 118 k-points) on 4 vCPUs (Intel Xeon), summing to 20 s.", "r²SCAN+SOC single point with band energies (5 atoms, 144 k-points, with a search for the band edges over many further k-points): 23 s on 16 vCPUs (AMD EPYC).", "Together these used 7.9 vCPU-minutes."]}}